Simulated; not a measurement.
{"step": "Rh(Cp)* + O* → Rh(cyclo[CCHCHCHCH])* + OH*", "abbreviations": {"Cp": "cyclopentadienyl, C5H5"}, "face": "Rh(100)", "about": "Part of a network of reactions for the thermal atomic layer deposition of Rh on itself. The slab was cut from the crystal at rev-vdW-DF2's lattice (a = 3.811 Å), and is 7.6 Å thick, with its lowest 60% of atoms held. In rev-vdW-DF2 its surface energy is 14% above that of the lowest face that was tried, (111). In rev-vdW-DF2's tests of this slab with Cl, CO and an adatom, a finer k-mesh than the energies' moved an energy of adsorption by up to 0.01 eV (0.6%), a wider cell (where the site was the same) by 0.007 eV (0.4%), and more held layers by 0.02 eV (1.1%), where the percentages are of those energies' mean size.", "method": "Plane-wave PAW DFT in our DFT code. rev-vdW-DF2 made the structures and vibrations, from starts that learned potentials proposed, and r²SCAN+rVV10, optB88-vdW and RPBE are single points on those structures. optB88-vdW is close kin to rev-vdW-DF2, so their agreement shows little, and RPBE has no dispersion, so it binds large fragments too weakly. A star marks what is adsorbed. Each fragment is alone in its cell on a clean face, where a film that grows is crowded and rough. Energies are electronic, with no zero-point energy unless they say so. The slab is Rh80, with its lowest 48 atoms held, in a cell of 1.16 nm² by 25 Å, with a dipole correction. Its k-mesh is 2×2 shifted for structures and 3×3 for energies, which are extrapolated from a Gaussian smearing of 0.2 eV. Each energy had a search for lower electronic states. rev-vdW-DF2's also tested for a magnet, and the other methods have spin only where it found one. Wavenumbers are with the slab held still, so by the reduced mass the stretch of a bond to one of its atoms is too low, by up to about half where that atom is much the lighter. Reactants and products are each at their lowest found, and apart, from runs that aren't among those timed here. Atoms count as bonded within 1.22 times the sum of their covalent radii plus 0.1 Å, and hollows of different stacking aren't told apart.", "search": "The learned potential PET-MAD began 18 scans and 40 guesses with the bonds half made, and refined the lowest, which it also tried at 24 other places. Another learned potential climbed from 32 copies of the lowest tops. DFT tried 2 of the lowest paths, and a lower one may exist. Moves between sites and conformers are taken to be faster than the step. One calculator jumped between all these structures, which is the likely cause of any warning on its trajectory's energy.", "known_errors": ["Against 15 barriers of small molecules on Ru, Rh, Ir and NiAl, derived from measurements (three are those of functionals that match molecular beams, one of them RPBE), the mean absolute error was 0.41 eV (46% of the mean size) in rev-vdW-DF2, 0.50 (55%) in r²SCAN+rVV10, 0.35 (39%) in optB88-vdW and 0.16 (18%) in RPBE. On average rev-vdW-DF2 put the 7 from the gas 0.56 eV (77%) too low, the 5 splittings on the surface 0.29 eV (31%) too low and the 3 recombinations 0.28 eV (22%) too high. In rev-vdW-DF2, 29 differences between them of over 0.2 eV (0.87 on average) were 58% off, and 86% had the right sign. So rev-vdW-DF2 missed our pass mark (0.2 eV and 25%, with differences under 50% off and 85% right in sign). RPBE met it. Trends between faces are barely tested. No measured case had a halogen, a precursor or a large ligand, or was on Mo or a silicide.", "In all 26 whole reactions that were checked against tabulated enthalpies (of metal halides, carbonyls and RuO₄), all four methods put the way from the gaseous precursor to the film too far uphill, by a mean 1.6 to 1.9 eV a molecule (47% to 57% of the mean size). Their spread doesn't show this error, and how it's shared among the steps is unknown.", "A random 162 steps were searched again on PET-MAD alone, about three times as hard and from another seed. In rev-vdW-DF2 its top was over 0.1 eV lower (about 14% of a typical barrier) in 24, and that much higher in 11. Only 10 of the lower ones were converged saddles that lead to the products, and those were at most 0.5 eV lower.", "As a test of the program alone, VASP made r²SCAN+rVV10 single points on the same structures for 1099 steps of smaller fragments without spin. Its barriers differed from our DFT code's by a mean 0.004 eV (0.6% of their mean size), and by at most 0.03."], "outcome": "The top is a saddle that was converged on DFT's forces, with a negative curvature along its mode. DFT relaxations from its two sides gave the structures before and after it. Those could stop at 0.05 eV/Å, so either may be a shelf and no true minimum.", "top_above_the_reactants_eV": {"rev-vdW-DF2": 1.4, "r²SCAN+rVV10": 1.48, "optB88-vdW": 1.47, "RPBE": 1.67, "range": "0.27 eV, 18% of their mean size (0.08 eV without RPBE)"}, "reaction_energy_eV": {"rev-vdW-DF2": -0.14, "r²SCAN+rVV10": -0.28, "optB88-vdW": -0.02, "RPBE": 0.46, "range": "0.74 eV, 329% of their mean size (0.26 eV without RPBE)", "signs": "differ, but only by RPBE's"}, "rates": {"about": "By transition-state theory, at kT/h over the highest in free energy of the top and the two sides, with no tunnelling, diffusion or count of equivalent paths. Where two fragments meet, a constant is per site, and is to be multiplied by both coverages. The adsorbate's atoms vibrate harmonically on a rigid slab, with imaginary modes and those under 50 cm⁻¹ raised to that, which understates the entropy of what is loosely bound.", "°C": [200, 300, 400], "forward": {"rev-vdW-DF2_zero_point_change_to_the_top_eV": -0.16, "rev-vdW-DF2_prefactor_over_the_top_at_300_°C_per_s": "7.3e+11", "log10_rate_constant_per_s": {"rev-vdW-DF2": [-1.3, 1.0, 2.6], "r²SCAN+rVV10": [-2.2, 0.2, 2.0], "optB88-vdW": [-2.1, 0.4, 2.1], "RPBE": [-4.3, -1.4, 0.6], "range": [3.0, 2.4, 2.0], "range_without_RPBE": [0.9, 0.8, 0.6]}}, "backward": {"rev-vdW-DF2_zero_point_change_to_the_top_eV": -0.09, "rev-vdW-DF2_prefactor_over_the_top_at_300_°C_per_s": "5.4e+12", "log10_rate_constant_per_s": {"rev-vdW-DF2": [-2.6, 0.1, 1.9], "r²SCAN+rVV10": [-5.1, -2.0, 0.2], "optB88-vdW": [-2.2, 0.4, 2.3], "RPBE": [0.8, 2.9, 4.4], "range": [5.9, 4.9, 4.2], "range_without_RPBE": [2.9, 2.4, 2.1]}}}, "in_rev-vdW-DF2": {"apart": {"Rh(Cp)*": "Rh to 4 Rh", "O*": "O to 4 Rh", "Rh(cyclo[CCHCHCHCH])*": "Rh to 4 Rh; C to 2 Rh (×3); C to 1 Rh (×2)", "OH*": "O to 2 Rh"}, "along_the_path": {"before": {"eV_against_the_top_on_the_structures_mesh": -1.26, "parting_C6–H7_Å": 1.09, "forming_H7–O12_Å": 3.26, "bonded": "Rh to 4 Rh; O to 2 Rh"}, "top": {"eV_against_the_top_on_the_structures_mesh": 0.0, "parting_C6–H7_Å": 1.39, "forming_H7–O12_Å": 1.27, "bonded": "Rh to 4 Rh; C to 1 Rh; O to 2 Rh"}, "after": {"eV_against_the_top_on_the_structures_mesh": -0.59, "parting_C6–H7_Å": 2.4, "forming_H7–O12_Å": 0.98, "bonded": "Rh to 4 Rh; C to 1 Rh; O to 2 Rh"}}, "at_the_top": {"bonds_to_the_slab_Å": {"Rh1–Rh(s)": [2.51, 2.6, 2.62, 2.66], "C6–Rh(s)": [2.18], "O12–Rh(s)": [1.99, 2.0]}, "own_bonds_Å": {"Rh1–C2": 2.24, "Rh1–C4": 2.22, "C2–C4": 1.42, "Rh1–C6": 2.27, "C4–C6": 1.47, "C6–H7": 1.39, "Rh1–C8": 2.24, "C6–C8": 1.47, "Rh1–C10": 2.25, "C2–C10": 1.44, "C8–C10": 1.42}, "bader_charge_e": -0.52, "bader_charges_e": {"Rh1": 0.2, "C2": -0.08, "C4": -0.08, "C6": -0.27, "C8": -0.07, "C10": -0.08, "O12": -0.85}, "work_function_eV": {"clean": 5.37, "with_it": 4.62}, "d_band_centre_of_the_bonded_atoms_when_clean_eV": -1.69, "largest_move_of_a_slab_atom_Å": 0.14, "wavenumbers_cm-1": "1537i 76 97 99 132 144 158 266 295 309 343 404 501 526 563 782 785 793 809 865 880 954 1009 1027 1062 1070 1112 1242 1253 1309 1369 1376 3112 3116 3137 3149", "structure_Å": "Rh1 0.00 0.00 1.77; C2 0.94 -0.10 3.80; H3 0.92 -1.00 4.43; C4 1.93 0.23 2.84; H5 2.82 -0.36 2.62; C6 1.62 1.53 2.22; H7 2.73 2.30 1.87; C8 0.37 1.93 2.86; H9 -0.17 2.85 2.63; C10 -0.04 0.95 3.81; H11 -0.93 0.99 4.43; O12 3.88 2.69 1.52; Rh(s) -1.29 -1.32 0.07; Rh(s) -1.32 1.41 0.02; Rh(s) 1.43 -1.34 0.03; Rh(s) 1.43 1.44 0.05; Rh(s) 4.07 4.10 0.13; Rh(s) 4.15 1.34 0.07"}}, "doubts": ["Some of these results are doubtful; see the notes after them."], "notes_on_the_results": {"doubts": ["Rh(cyclo[CCHCHCHCH])* has a ring that lies on the slab, and holds its Rh by only one carbon, so it's well on the way to splitting."]}, "run_times": ["a search for a fragment's poses with the learned potential PET-MAD (91 atoms): 634 s on 16 vCPUs (AMD EPYC).", "a search for a step's saddles with the learned potential PET-MAD (92 atoms): 1,736 s on 16 vCPUs (Intel Xeon).", "rev-vdW-DF2 search for a saddle and its ends in our DFT code, with the learned potential PET-MAD choosing the steps (92 atoms): 1,672 s on 16 vCPUs (Intel Xeon).", "rev-vdW-DF2 relaxation of a slab in our DFT code (80 atoms): 67 s on 16 vCPUs (Intel Xeon).", "rev-vdW-DF2 single point on a slab in our DFT code, with a search for lower electronic states, 3 runs (80 to 92 atoms): 36 to 1,309 s each on 16 vCPUs (AMD EPYC, Intel Xeon).", "r²SCAN+rVV10 single point on a slab in our DFT code, with a search for lower electronic states, 2 runs (80 to 92 atoms): 157 to 771 s each on 16 vCPUs (AMD EPYC, Intel Xeon).", "optB88-vdW single point on a slab in our DFT code, with a search for lower electronic states, 2 runs (80 to 92 atoms): 102 to 129 s each on 16 vCPUs (Intel Xeon).", "RPBE single point on a slab in our DFT code, with a search for lower electronic states, 2 runs (80 to 92 atoms): 73 to 153 s each on 16 vCPUs (Intel Xeon).", "searches for saddles and their ends with a learned potential, and not DFT (92 atoms): 11 s on one shared H100.", "rev-vdW-DF2 force constants of an adsorbate by finite differences in our DFT code, 2 runs (92 atoms): 1,556 to 1,855 s each on 16 vCPUs (AMD EPYC, Intel Xeon)."]}